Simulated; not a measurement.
{"formula": "Nb8Pt", "space_group": "I4/mmm", "property": "relaxed structure and formation energy", "method": {"name": "r²SCAN", "program": "dft", "known_error": "On alloys and other crystals with few anions or none in our tests, it missed measured formation enthalpies by 0.05 eV per atom and volumes by 1.5% on average. Its competing phases and elements may have used any of our builds. Put on one zero, their energies agreed within 0.13 meV per atom in nine of ten, but about one magnetic run in fifty ended in another state."}, "notes": ["A learned potential took the relaxation's first steps, and DFT finished it. No distortion of lower symmetry was looked for, except any that an order of spins or orbitals brings, so the crystal may be unstable against one.", "The values with spin–orbit coupling rest on a further run, with no atom moved. All the others leave it out.", "The hull is built from a list of measured and predicted phases of these elements, in the same method. Most of those were relaxed by a learned potential and then loosely by DFT, which in a few left the potential's cell as it was.", "In our tests the cohesive energies of 22 transition metals missed by 0.4 eV per atom on average, and a compound carries its elements' errors in proportion.", "The states at the Fermi level are averaged over about 0.1 eV.", "A label such as Nb1 counts that element's sites, in the structure's order.", "The formation energy is relative to bcc Nb and fcc Pt.", "Our list of phases has no other structure of this formula, so none was compared."], "values": {"formation_energy_eV_per_atom": -0.208, "energy_above_hull_meV_per_atom": 16, "cohesive_energy_eV_per_atom": 6.56, "band_gap_eV": 0.0, "states_at_fermi_level_per_eV_per_atom": 0.78, "unenhanced_sommerfeld_coefficient_mJ_per_K2_per_mol_of_atoms": 1.85, "density_g_per_cm3": 9.81, "volume_Å3_per_atom": 17.64, "magnetic_order": "none", "formation_energy_with_spin_orbit_eV_per_atom": -0.209, "band_gap_with_spin_orbit_eV": 0.0, "states_at_fermi_level_with_spin_orbit_per_eV_per_atom": 0.78, "dimensions_of_bonding": 3, "is_polar": false, "nearest_neighbours_Å": {"Nb–Nb": 2.83, "Nb–Pt": 2.84}, "neighbours": {"Nb1": "12 Nb (6 at 2.83 to 2.85 and 6 at 3.23 to 3.36 Å) and 2 Pt at 2.84 Å", "Nb2": "13 Nb (8 at 2.83 to 2.87 and 5 at 3.24 to 3.36 Å) and 1 Pt at 3.21 Å", "Pt": "12 Nb (8 at 2.84 and 4 at 3.21 Å)"}, "shortest_distances_of_other_pairs_Å": {"Pt–Pt": 3.36}, "lowest_mixture_of_other_formulas": [{"formula": "Nb7Pt", "space_group": "F4_132", "share_of_atoms": 0.889, "formation_energy_eV_per_atom": -0.252, "structure_is_from": "our own calculations"}, {"formula": "Nb", "share_of_atoms": 0.111}], "energy_above_that_mixture_meV_per_atom": 16}, "structure": {"cell": {"a": 9.718, "c": 3.363}, "sites": [["Nb", "8h", 0.3339, 0.3339, 0], ["Nb", "8i", 0.3304, 0, 0], ["Pt", "2a", 0, 0, 0]], "relaxed_in": "r²SCAN", "before_relaxation": {"source": "a guess, made by putting other elements into a known structure and scaling its cell", "space_group": "I4/mmm", "cell": {"a": 9.735, "c": 3.404}, "sites": [["Nb", "8h", 0.3334, 0.3334, 0], ["Nb", "8i", 0.332, 0, 0], ["Pt", "2a", 0, 0, 0]]}}, "notes_on_the_results": {"notes": ["No lower state came from starting with parallel or opposed spins."]}, "run_times": {"relaxation_and_ground_state": ["The learned potential PET-MAD, first guess at the structure, which DFT may not use (9 atoms): 14 s on 4 vCPUs (AMD EPYC).", "r²SCAN single point, 12 runs: from 9 s (9 atoms, 192 k-points, light settings) to 31 s (9 atoms, 192 k-points, spin-polarised, light settings) on 4 vCPUs (AMD EPYC), summing to 3.4 min.", "r²SCAN relaxation, 2 runs (9 atoms): 8 s (375 k-points, 5 steps) and 13 s (648 k-points, 4 steps) on 16 vCPUs (AMD EPYC).", "r²SCAN single point with band energies (9 atoms, 375 k-points, bands at 134 k-points): 9 s on 16 vCPUs (AMD EPYC).", "r²SCAN single point with density of states (9 atoms, 135 k-points, 1,080-point k-mesh for the density of states): 17 s on 4 vCPUs (AMD EPYC).", "r²SCAN+SOC single point with density of states (9 atoms, 135 k-points, 1,080-point k-mesh for the density of states): 19 s on 16 vCPUs (AMD EPYC).", "Together these used 29 vCPU-minutes."]}}